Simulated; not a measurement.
{"formula": "CuInSe2", "space_group": "I-42d", "property": "formation and cohesive energy", "units": {"formation energy": "eV per atom", "cohesive energy": "eV per atom"}, "notes": ["The measured volume is a single paper's, mostly at room temperature, and other papers' can differ from it by 1 or 2%.", "These energies are for 0 K, without zero-point motion, and without spin–orbit coupling unless their method names it.", "The starting structure is a measured one from the Crystallography Open Database, with 8 atoms in the primitive cell.", "A method without structure_from relaxed the crystal itself. Its time sums all of its runs on this crystal, with any search of magnetic orders. A method with structure_from starts from that ground state, whose runs its time leaves out, and so does one with relaxed_again_from, which then relaxes the crystal by its own method. Runs on elements and free atoms, which many crystals share, are mostly left out too. Machines differ, so like runs' times can differ severalfold. K-points are counted before symmetry."], "calculated": {"the local density approximation": [{"method": "LDA", "program": "our DFT code", "notes": ["Its PAW files were made for PBE, and in tests two programs' LDA formation energies typically differed by 0.01 eV per atom, and by 0.02 in oxides."], "values": {"formation energy": -0.402}, "volume_above_measured_percent": -4.2, "vCPU_hours": 0.4, "longest_run": "Our DFT code, LDA relaxation (8 atoms, 200 k-points, 5 steps): 1.7 min on 4 vCPUs (Intel Xeon)"}], "GGAs": [{"method": "AM05", "program": "VASP 6.6.1", "values": {"formation energy": -0.413}, "volume_above_measured_percent": 0.0}, {"method": "BLYP", "program": "our DFT code", "values": {"formation energy": -0.487}, "volume_above_measured_percent": 11.8, "vCPU_hours": 0.6, "longest_run": "Our DFT code, BLYP relaxation (8 atoms, 200 k-points, 6 steps): 2.6 min on 4 vCPUs (Intel Xeon)"}, {"method": "PBE", "program": "VASP 6.6.1", "values": {"formation energy": -0.438}, "volume_above_measured_percent": 4.7}, {"method": "PBE", "program": "our DFT code", "values": {"formation energy": -0.437}, "volume_above_measured_percent": 4.6, "vCPU_hours": 0.48, "longest_run": "Our DFT code, PBE single point with band energies (8 atoms, 245 k-points, bands at 105 k-points): 70 s on 4 vCPUs (Intel Xeon)"}, {"method": "PBEsol", "program": "our DFT code", "values": {"formation energy": -0.407}, "volume_above_measured_percent": -0.9, "vCPU_hours": 0.32, "longest_run": "Our DFT code, PBEsol single point (8 atoms, 200 k-points, spin-polarised, light settings): 74 s on 4 vCPUs (Intel Xeon)"}, {"method": "PBEsol", "program": "VASP 6.6.1", "values": {"formation energy": -0.408}, "volume_above_measured_percent": -0.8}, {"method": "revPBE", "program": "our DFT code", "values": {"formation energy": -0.413}, "volume_above_measured_percent": 7.6, "vCPU_hours": 0.35, "longest_run": "Our DFT code, revPBE single point (8 atoms, 147 k-points, spin-polarised, light settings): 56 s on 4 vCPUs (Intel Xeon)"}, {"method": "RPBE", "program": "our DFT code", "values": {"formation energy": -0.409}, "volume_above_measured_percent": 8.8, "vCPU_hours": 0.4, "longest_run": "Our DFT code, RPBE relaxation (8 atoms, 200 k-points, 6 steps): 2.3 min on 4 vCPUs (Intel Xeon)"}], "GGAs with dispersion forces": [{"method": "BEEF-vdW", "program": "VASP 6.6.1", "values": {"formation energy": -0.433}, "volume_above_measured_percent": 7.7}, {"method": "optB86b-vdW", "program": "VASP 6.6.1", "values": {"formation energy": -0.4}, "volume_above_measured_percent": 2.3}, {"method": "optB88-vdW", "program": "VASP 6.6.1", "values": {"formation energy": -0.43}, "volume_above_measured_percent": 4.3}, {"method": "PBE+D3", "program": "our DFT code", "values": {"formation energy": -0.374}, "volume_above_measured_percent": 0.4, "vCPU_hours": 0.47, "longest_run": "Our DFT code, PBE+D3 single point with band energies (8 atoms, 245 k-points, bands at 105 k-points): 72 s on 4 vCPUs (Intel Xeon)"}, {"method": "rev-vdW-DF2", "program": "VASP 6.6.1", "values": {"formation energy": -0.408}, "volume_above_measured_percent": 2.7}, {"method": "revPBE+D3", "program": "our DFT code", "values": {"formation energy": -0.322}, "volume_above_measured_percent": -0.9, "vCPU_hours": 0.39, "longest_run": "Our DFT code, revPBE+D3 single point with band energies (8 atoms, 245 k-points, bands at 336 k-points): 48 s on 16 vCPUs (Intel Xeon)"}, {"method": "rVV10", "program": "VASP 6.6.1", "values": {"formation energy": -0.398}, "volume_above_measured_percent": 6.6}, {"method": "vdW-DF-cx", "program": "VASP 6.6.1", "values": {"formation energy": -0.38}, "volume_above_measured_percent": 0.6}, {"method": "vdW-DF2", "program": "VASP 6.6.1", "values": {"formation energy": -0.459}, "volume_above_measured_percent": 15.1}, {"method": "vdW-DF3-opt2", "program": "VASP 6.6.1", "values": {"formation energy": -0.404}, "volume_above_measured_percent": 2.2}], "meta-GGAs": [{"method": "LAK", "program": "VASP 6.6.1", "values": {"formation energy": -0.62}, "volume_above_measured_percent": 6.7}, {"method": "MS2", "program": "VASP 6.6.1", "values": {"formation energy": -0.39}, "volume_above_measured_percent": 0.2}, {"method": "revTPSS", "program": "VASP 6.6.1", "notes": ["In our tests this functional took one or more elements, which it isn't run on, to energies that seem too low by over 0.1 eV per atom. A compound could do the same."], "values": {"formation energy": -0.345}, "volume_above_measured_percent": 0.9}, {"method": "r²SCAN", "program": "our DFT code", "values": {"formation energy": -0.559, "cohesive energy": 3.4}, "volume_above_measured_percent": 1.1, "vCPU_hours": 0.51, "longest_run": "Our DFT code, r²SCAN single point (8 atoms, 200 k-points, spin-polarised, light settings): 2.1 min on 4 vCPUs (Intel Xeon)"}, {"method": "r²SCAN", "program": "VASP 6.6.1", "values": {"formation energy": -0.561, "cohesive energy": 3.4}, "volume_above_measured_percent": 0.9}, {"method": "r²SCAN", "program": "ABINIT 10.8.3", "values": {"formation energy": -0.556}, "volume_above_measured_percent": 1.2}, {"method": "r²SCAN+D3", "program": "our DFT code", "values": {"formation energy": -0.534}, "volume_above_measured_percent": -0.6, "vCPU_hours": 0.3, "longest_run": "Our DFT code, r²SCAN+D3 relaxation (8 atoms, 200 k-points, 5 steps): 67 s on 4 vCPUs (Intel Xeon)"}, {"method": "r²SCAN+D4", "program": "our DFT code", "values": {"formation energy": -0.545}, "volume_above_measured_percent": -0.1, "vCPU_hours": 0.41, "longest_run": "Our DFT code, r²SCAN+D4 relaxation (8 atoms, 200 k-points, 4 steps): 2.2 min on 4 vCPUs (Intel Xeon)"}, {"method": "r²SCAN+rVV10", "program": "our DFT code", "values": {"formation energy": -0.537, "cohesive energy": 3.58}, "volume_above_measured_percent": -0.4, "vCPU_hours": 0.73, "longest_run": "Our DFT code, r²SCAN+rVV10 relaxation (8 atoms, 200 k-points, 4 steps): 73 s on 16 vCPUs (Intel Xeon)"}, {"method": "SCAN", "program": "VASP 6.6.1", "values": {"formation energy": -0.504}, "volume_above_measured_percent": 0.4}], "hybrid functionals": [{"method": "B3LYP", "program": "our DFT code", "values": {"formation energy": -0.623}, "volume_above_measured_percent": 7.8, "vCPU_hours": 5.5, "longest_run": "Our DFT code, B3LYP relaxation (8 atoms, 75 k-points, 5 steps): 11 min on 16 vCPUs (Intel Xeon)"}, {"method": "HSE06", "program": "our DFT code", "values": {"formation energy": -0.595}, "volume_above_measured_percent": 2.4, "vCPU_hours": 4.7, "longest_run": "Our DFT code, HSE06 relaxation (8 atoms, 75 k-points, 4 steps): 6.4 min on 16 vCPUs (Intel Xeon)"}, {"method": "HSE06+D3", "program": "our DFT code", "values": {"formation energy": -0.538}, "volume_above_measured_percent": -2.2, "vCPU_hours": 3.3, "longest_run": "Our DFT code, HSE06+D3 single point (8 atoms, 75 k-points): 2.6 min on 16 vCPUs (Intel Xeon)"}, {"method": "HSEsol", "program": "our DFT code", "values": {"formation energy": -0.588}, "volume_above_measured_percent": -1.4, "vCPU_hours": 5.6, "longest_run": "Our DFT code, HSEsol relaxation (8 atoms, 75 k-points, 5 steps): 7.9 min on 16 vCPUs (Intel Xeon)"}, {"method": "PBE0", "program": "our DFT code", "values": {"formation energy": -0.609}, "volume_above_measured_percent": 2.1, "vCPU_hours": 4.1, "longest_run": "Our DFT code, PBE0 single point (8 atoms, 75 k-points, spin-polarised): 5.1 min on 16 vCPUs (Intel Xeon)"}, {"method": "r²SCAN0", "program": "our DFT code", "values": {"formation energy": -0.699}, "volume_above_measured_percent": 0.6, "vCPU_hours": 5.8, "longest_run": "Our DFT code, r²SCAN0 single point (8 atoms, 75 k-points, spin-polarised): 7.7 min on 16 vCPUs (Intel Xeon)"}, {"method": "r²SCANh", "program": "our DFT code", "values": {"formation energy": -0.616}, "volume_above_measured_percent": 0.7, "vCPU_hours": 7.9, "longest_run": "Our DFT code, r²SCANh single point (8 atoms, 75 k-points, spin-polarised): 10 min on 16 vCPUs (Intel Xeon)"}]}, "without_a_value": [{"methods": ["r²SCAN-L in VASP"], "why": "Our set-up doesn't run it."}, {"methods": ["OFR2 in VASP"], "why": "Our set-up doesn't run it."}], "notes_on_the_results": {"notes_on_several_methods": [{"methods": ["PBE+D3", "revPBE+D3", "rVV10", "r²SCAN+D3", "r²SCAN+D4", "HSE06+D3"], "note": "Its formation energy is from fcc Cu (space group Fm-3m), fcc In (space group Fm-3m, not its usual form) and trigonal Se (space group P3_121)."}]}}